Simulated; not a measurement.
{"formula": "AgGaO2", "space_group": "R-3m", "property": "barrier to an ion's migration", "of": {"ion": "Ag", "charge": 1, "mechanism": "vacancy", "path": "the easiest"}, "method": {"name": "HSE06 in a supercell, on paths from nudged elastic bands in the learned potential PET-MAD", "program": "The DFT code, with UPET 0.3.1 and ASE 3.30 for the paths", "known_error": "In our tests on 21 barriers of charged defects in insulators, nearly all of them vacancies, HSE06 missed the measured one by 0.16 eV on average and was too low in 17, where r²SCAN missed by 0.13 eV."}, "notes": ["The barrier is the least energy, above the lowest form of one isolated vacancy, at which the hops that were found join into an endless path. The energy to make the vacancy, its binding to other defects, and zero-point motion are left out.", "The supercell has 64 atoms and repeats every 9.3 Å, with the crystal's lattice held. The vacancy is made by removing Ag⁺, against a uniform background charge, so no polaron goes with it. The lattice is r²SCAN's, and HSE06's own could give another barrier. The potential has no notion of charge, so its own energies may be those of another charge.", "The potential's own values and the size corrections come from structures that the learned potential PET-MAD relaxed and DFT didn't. The potential was trained on r²SCAN, and has no notion of charge.", "Each energy has its own size correction, for the strain between the defect and its periodic copies, which the potential finds in a cell of 256 atoms.", "HSE06 samples the supercell's whole zone with one special k-point.", "The search follows a limited number of forms and hops, and can miss a lower path.", "Fixed settings of the search for hops, unless a run says otherwise: BFGS relaxes the defect's forms to 0.015 eV/Å or for 150 steps, whichever comes first. A band starts with 5 to 9 images between its ends, and has springs of 1 eV/Å² and the improved tangent. FIRE moves it to 0.3 eV/Å or for 25 steps, and then, with its top image climbing and looser limits for the others, to 0.04 eV/Å or for 80 steps. A band that passes a resting place is split there. A top image that hasn't settled is then moved on its own, by BFGS. A hop is given up if its ends relax to other places, if over 0.12 eV/Å is left on its top image, or if an atom jumps over 2.2 Å between images. In a larger cell BFGS relaxes each form and saddle to 0.01 eV/Å or for 110 steps, with a saddle kept from moving along its band. Any band still running 120 minutes into the search is stopped, and so is any relaxation at 180 minutes.", "Fixed settings of DFT's correction of a hop: it takes up to 10 quasi-Newton steps, which start from the potential's force constants and move no atom over 0.2 Å. They end once the next is predicted to change the energy by under 0.02 eV, or 0.06 after the last that is allowed, and that change is added. A saddle whose first forces reach 0.15 eV/Å (rms) is also tested by a step off it, if any step is left. HSE06 takes its own such steps after the semilocal functional's, from that one's geometry and force constants wherever it has settled the cell.", "The remaining notes are on the crystal's structure and ground state.", "r²SCAN puts Cu's and Ag's filled d levels too high, so such a compound's gap is typically 0.8 to 1.5 eV too narrow, and can close."], "values": {"barrier_eV": 0.55, "path_crosses_the_crystal": "in the ab plane", "hops_calculated_in_DFT": [{"between": "two Ag sites", "length_Å": 2.98, "direction": "along a", "saddle_above_the_lowest_form_eV": 0.55}], "neighbours_of_the_moving_ion": {"at_the_limiting_saddle": "4 O at 2.55 Å and 2 Ga at 3.20 Å", "nearest_other_atom_there": "Ag at 2.73 Å", "nearest_O_there_had_they_not_moved": "2.58 Å", "nearest_O_when_it_is_on_its_lattice_site": "2 at 2.10 Å"}, "size_correction_in_the_barrier_eV": 0.0, "by_the_learned_potential_alone": {"barrier_eV": 0.54, "energies_along_the_limiting_hop_without_size_correction_eV": [0.0, 0.2, 0.47, 0.54, 0.47, 0.2, 0.0], "limiting_hop_bows_by_Å": 0.0}}, "structure": {"cell": {"a": 2.984, "c": 18.626}, "sites": [["Ag", "3a", 0, 0, 0], ["Ga", "3b", 0, 0, 0.5], ["O", "6c", 0, 0, 0.1128]], "relaxed_in": "r²SCAN", "starting_structure": "a calculated one from the Open Quantum Materials Database"}, "ground_state": {"method": "r²SCAN", "program": "dft", "energy_above_hull_meV_per_atom": 0, "magnetic_order": "none"}, "notes_on_the_results": {"notes": ["For the vacancy, DFT's energy is that of a structure which the potential relaxed and DFT didn't, since DFT's forces on it were already small.", "For comparison, r²SCAN by the DFT code puts the limiting saddle 0.54 eV above the same form of the vacancy, with the same correction for the cell's size, where HSE06 has 0.55. The semilocal functional's forces were already small for the vacancy and the saddle, which it left as the potential had relaxed them.", "On the vacancy as the potential had relaxed it, HSE06 found forces of 0.05 eV/Å (rms), so small that the gain from relaxing was only estimated. On the saddle as the potential had relaxed it, HSE06 found forces of 0.06 eV/Å (rms), and took 1 step, which moved atoms by up to 0.03 Å.", "In the supercell the potential has 0.54 eV for the saddle that limits its own easiest path, and on the same structures, with no atom moved, a second potential, PET-OMat, has 0.53 eV."]}, "run_times": {"this_property": ["HSE06 single point, 4 runs: from 5 s (4 atoms, 100 k-points) to 1.8 min (63 atoms, 1 k-point, charged cell) on 16 vCPUs (AMD EPYC), summing to 4.0 min.", "r²SCAN single point, 3 runs: from 2 s (4 atoms, 100 k-points) to 26 s (63 atoms, 1 k-point, charged cell) on 4 vCPUs (AMD EPYC), summing to 52 s.", "The learned potential PET-MAD, relaxations and nudged elastic bands for a vacancy's hops (63 atoms, at least 1 path, minima and saddles relaxed again with 255 atoms): 59 s on 16 vCPUs (AMD EPYC).", "The learned potential PET-MAD, finite-difference Hessian to precondition DFT's steps, 2 runs (63 atoms): 34 to 42 s each on 4 vCPUs.", "Together these used 88 vCPU-minutes."]}}